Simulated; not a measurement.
{"formula": "IrZnGe2", "space_group": "Cmcm", "property": "Bader charges", "method": {"name": "r²SCAN, with Bader's analysis of the density", "program": "our DFT code", "known_error": "In our tests on over 100 crystals, our DFT code's and VASP's mean charges of an element differed by 0.01 e in the median, and by about 0.3 e at most, in perchlorates, where our DFT code's match a calculation with all the electrons."}, "notes": ["A Bader charge is not an oxidation state: in a salt it's usually smaller, and in an alloy it also counts how the atoms share the space.", "Our own script averages the atoms' charges, and gives any maximum of the density on a bond between two like atoms of a non-metal or metalloid to those atoms.", "Electrons between the atoms, as in an electride, count as an atom's unless the density has a maximum there.", "The values leave out spin–orbit coupling."], "values": {"mean_charges_e": {"Ir": -1.11, "Zn": 0.55, "Ge": 0.28}, "mean_basin_volumes_Å3": {"Ir": 20.2, "Zn": 13.0, "Ge": 15.5}}, "structure": {"cell": {"a": 3.759, "b": 8.916, "c": 7.646}, "sites": [["Ir", "4c", 0, 0.2133, 0.25], ["Zn", "4c", 0, 0.9271, 0.25], ["Ge", "8f", 0, 0.362, 0.5407]], "relaxed_in": "r²SCAN", "starting_structure": "a calculated one from the Alexandria database"}, "ground_state": {"method": "r²SCAN", "program": "our DFT code", "energy_above_hull_meV_per_atom": 45, "magnetic_order": "none"}, "run_times": {"this_property": ["Our DFT code, r²SCAN single point with Bader charges (8 atoms, 800 k-points): 45 s on 4 vCPUs (AMD EPYC)."]}}